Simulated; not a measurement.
{"formula": "LaAgPF", "space_group": "P4/nmm", "property": "Bader charges", "method": {"name": "r²SCAN, with Bader's analysis of the density", "program": "our DFT code", "known_error": "In our tests on over 100 crystals, our DFT code's and VASP's mean charges of an element differed by 0.01 e in the median, and by about 0.3 e at most, in perchlorates, where our DFT code's match a calculation with all the electrons."}, "notes": ["A Bader charge is not an oxidation state: in a salt it's usually smaller, and in an alloy it also counts how the atoms share the space.", "Our own script averages the atoms' charges, and gives any maximum of the density on a bond between two like atoms of a non-metal or metalloid to those atoms.", "The remaining notes are on the crystal's structure and ground state.", "r²SCAN puts Cu's and Ag's filled d levels too high, so such a compound's gap is typically 0.6 to 1.1 eV too narrow, and can close."], "values": {"mean_charges_e": {"La": 1.95, "Ag": 0.07, "P": -1.18, "F": -0.84}, "mean_basin_volumes_Å3": {"La": 19.6, "Ag": 17.5, "P": 23.4, "F": 12.6}}, "structure": {"origin_choice": 2, "cell": {"a": 4.037, "c": 8.977}, "sites": [["La", "2c", 0.25, 0.25, 0.3208], ["Ag", "2a", 0.75, 0.25, 0], ["P", "2c", 0.25, 0.25, 0.8038], ["F", "2b", 0.75, 0.25, 0.5]], "relaxed_in": "r²SCAN", "starting_structure": "a calculated one from the Alexandria database"}, "ground_state": {"method": "r²SCAN", "program": "our DFT code", "energy_above_hull_meV_per_atom": 8, "magnetic_order": "none"}, "run_times": {"this_property": ["Our DFT code, r²SCAN single point with Bader charges (8 atoms, 294 k-points): 13 s on 4 vCPUs (AMD EPYC)."]}}